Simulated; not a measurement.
{"formula": "VB2", "space_group": "P6/mmm", "property": "the elastic constants, and the bulk, shear and Young's moduli, in HSE06", "method": {"name": "small strains in HSE06, starting from the crystal as relaxed in HSE06", "program": "dft", "run_in": "HSE06", "in_general": "The crystal is relaxed in HSE06, with D3 dispersion if its ground state is in HSE06+D3 or has layers, chains or molecules, and strained slightly along each independent direction, in its magnetic order. Each cell's atoms are relaxed on a coarse k-mesh, and r²SCAN's change of stress on a fine one corrects for that, except in magnetic, correlated or nearly gapless insulators. The moduli are Hill's means at 0 K. The DFT code relaxes the crystal and each strained cell's atoms, and gives the stresses. Our own scripts combine them and fit the constants."}, "caution": "Some of these results are doubtful; see the notes after them.", "structure": {"cell": {"a": 2.976, "c": 2.979}, "sites": [["V", "1a", 0, 0, 0], ["B", "2d", "1/3", "2/3", 0.5]], "relaxed_in": "HSE06", "starting_structure": "a measured one from the Crystallography Open Database"}, "values": {"bulk_modulus_in_HSE06_in_GPa": 314, "shear_modulus_in_HSE06_in_GPa": 274, "Young's_modulus_in_HSE06_in_GPa": 637}, "notes_on_the_results": {"notes": ["The DFT code strained the relaxed crystal in HSE06. Its largest moment is 0.09 μB. Its stresses are corrected for a coarse k-mesh by runs of r²SCAN. r²SCAN has next to no gap there, so that correction is rough.", "Elastic constants in GPa (atoms relaxed under strains of about 2%, x along a and y in the plane of a and b): C₁₁ = 759, C₁₂ = 131, C₁₃ = 125, C₃₃ = 573, C₄₄ = 249.", "A polycrystal, by Hill's mean: bulk modulus 314 GPa, shear modulus 274 GPa, Young's modulus 637 GPa, Poisson's ratio 0.16.", "With 1,911 k-points on the coarse mesh in place of 1,331, the bulk and shear moduli are 313 and 274 GPa, and single strains' stiffnesses move by up to 1%.", "Held at the hybrid's lattice and not its own, and with its atoms relaxed, r²SCAN gives a bulk modulus of 317 GPa and a shear modulus of 270 GPa."], "on_the_method": {"caveats": ["The DFT code strained the relaxed crystal in HSE06. Its largest moment is 0.09 μB. Its stresses are corrected for a coarse k-mesh by runs of r²SCAN.", "r²SCAN has next to no gap there, so that correction is rough.", "With 1,911 k-points on the coarse mesh in place of 1,331, the bulk and shear moduli are 313 and 274 GPa, and single strains' stiffnesses move by up to 1%."]}}, "run_times": {"this_calculation": ["r²SCAN relaxation in a fixed cell for the elastic constants, 10 runs (3 atoms, 25×25×25 k-mesh, spin-polarised): from 14 s (1 step) to 1.7 min (3 steps) on 16 vCPUs, summing to 7.3 min.", "HSE06 relaxation in a fixed cell for the elastic constants, 10 runs (3 atoms, 11×11×11 k-mesh, spin-polarised): from 39 s (1 step) to 5.8 min (3 steps) on 16 vCPUs, summing to 27 min.", "r²SCAN single point for the elastic constants, 12 runs (3 atoms): from 2 s (11×11×11 k-mesh) to 43 s (25×25×25 k-mesh, spin-polarised) on 4 vCPUs (Intel Xeon), summing to 96 s.", "r²SCAN single point for the elastic constants, 2 runs (3 atoms, 25×25×25 k-mesh): 6 to 12 s each on 16 vCPUs (AMD EPYC).", "HSE06 single point for the elastic constants, 4 runs (3 atoms, 1,911 k-points): from 44 s to 2.1 min (spin-polarised) on 16 vCPUs, summing to 6.0 min.", "Together these used 11 vCPU-hours."]}}